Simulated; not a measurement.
{"formula": "Sr3CaZn", "space_group": "C2/m", "property": "orbital make-up of the electronic states", "method": {"name": "r²SCAN, with Löwdin's projections of the states", "program": "our DFT code", "known_error": "In our tests on 61 crystals, our DFT code and VASP agreed within 0.05 eV on a centre and 1 point on a share nine times in ten, but another choice of orbitals often changes a share by 10 to 60% of itself, and typically moves a centre by 0.1 eV, or by 0.3 for an early metal's d and 0.7 for a metal's p."}, "notes": ["Our DFT code projects the states on free atoms' orbitals, made orthogonal by Löwdin's method, and our own script averages over energy, so counts and shares are approximate.", "A shell's centre is the mean energy of the middle 80% of its filled states, over all its element's atoms, and its marks are the means around their 10% and 90% points. Its count includes its share of the bonds, so a formally empty shell has one too.", "In our tests against measurement (in arXiv:1505.05245 and arXiv:2007.11150), r²SCAN put the d states of Zn and Cd 1.6 to 3.2 eV too high.", "Energies are from the Fermi level, and states are counted down to −17 eV. A shell may have gaps between its marks, so its centre is a mean and needn't be a level. Weight in a distant band can pull a mark far out, and the centre too.", "Densities of states are of both spins, and are converged to about 5%, except beside narrow peaks and in dips. Those at the Fermi level are averaged over about 0.1 eV, so beside a steep edge they take in its tail.", "The rest of the states lies in shells that aren't named, such as most elements' outer s, or in no orbital, as between the atoms. Most metals' empty p shells aren't projected on, so their neighbours' counts and shares take in part of that weight.", "The empty d shells of Sr and Ca are projected on for the shares, and not for the counts.", "The d shells of Sr and Ca are wide enough to take in part of the neighbours' states, so their weight at the Fermi level can be too high.", "The remaining notes are on the crystal's structure and ground state.", "r²SCAN can give a metal moments that are too large, or that the real one lacks, and can choose the wrong order."], "caution": "The crystal's structure or ground state is in some doubt; see the notes after the results.", "values": {"filled_shells": {"Zn 3d": {"electrons_per_atom": 10.0, "centre_eV": -7.4, "lower_mark_eV": -7.8, "upper_mark_eV": -7.1}}, "states_at_the_fermi_level_per_eV_per_atom": 0.8, "mean_states_per_eV_per_atom_in_ranges_from_the_fermi_level": {"−1.5 to 0 eV": 0.7, "−0.3 to 0 eV": 0.73, "0 to 0.3 eV": 1.01, "0 to 1.5 eV": 1.26}, "shares_at_the_fermi_level_percent": {"Sr 4d": 59, "Ca 3d": 13, "the rest": 28}, "states_at_the_fermi_level_per_eV_per_atom_of_its_element": {"Sr 4d": 0.78, "Ca 3d": 0.53, "Zn 3d": 0.005}}, "structure": {"cell": {"a": 19.59, "b": 4.334, "c": 13.328, "beta": 126.24}, "sites": [["Sr", "4i", 0.0847, 0, 0.4504], ["Sr", "4i", 0.3248, 0, 0.1973], ["Sr", "4i", 0.346, 0, 0.7594], ["Ca", "4i", 0.0649, 0, 0.9295], ["Zn", "4i", 0.2619, 0, 0.463]], "relaxed_in": "r²SCAN", "starting_structure": "a calculated one from the Alexandria database"}, "ground_state": {"method": "r²SCAN", "program": "our DFT code", "energy_above_hull_meV_per_atom": 48, "magnetic_order": "ferrimagnetic", "kind_of_order_is_decided_in_this_method": false}, "notes_on_the_results": {"notes": ["Within 1.5 eV of the Fermi level the density of states, per eV and atom and averaged over about 0.1 eV, is highest (1.43) at the upper end of that range. Within 1.5 eV of the Fermi level it is lowest (0.53) at −0.85 eV.", "The remaining notes are on the crystal's structure and ground state.", "The magnetic order is undecided, since a rougher run with opposed spins, which are slight within the atomic spheres, ended near or below parallel spins and wasn't followed up."]}, "run_times": {"this_property": ["Our DFT code, r²SCAN single point with density of states, with its SCF unconverged, 2 runs (10 atoms, 9×9×9 k-mesh, 16×16×16 k-mesh for the density of states, spin-polarised): 16 min each on 16 vCPUs (AMD EPYC).", "Our DFT code, r²SCAN single point with density of states, 2 runs (10 atoms, 9×9×9 k-mesh, 16×16×16 k-mesh for the density of states, spin-polarised): 50 to 68 min each on 32 vCPUs (AMD EPYC).", "Together these used 71 vCPU-hours.", "Of these, the runs added for the analysis of the shells (methods run: r²SCAN) used 40 vCPU-hours.", "Of these, the runs added for the analysis of the Fermi level (methods run: r²SCAN) used 31 vCPU-hours.", "A calculation may also rest on runs that weren't added for it."]}}